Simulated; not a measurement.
{"property": "core-level binding energies and their shifts (XPS)", "surface": "Si₀.₅Ge₀.₅(100)-(2×1), with one H on each dimer atom", "species": "HCOOH (formic acid), after a reaction on the surface. It has become CH3O2 (with H from the slab, bonded to the surface's Si). Within the slab 1 Si–H bond opened.", "structure_from": "r²SCAN+rVV10 in our DFT code relaxed it, after a search with a learned potential. That search was for the whole adsorbate and met this product on the way, so other products may lie lower, and the barrier to it wasn't calculated. In that functional it lies at -1.10 eV from the clean slab and the free adsorbate.", "series": ["Core levels of the products of the adsorption of the carboxylic acids, RCOOH, on Si₀.₅Ge₀.₅(100)-(2×1), with one H on each dimer atom, changing the group R", "Core levels of the products of the adsorption of HCOOH on H-ended (100) faces, changing the semiconductor", "Core levels of the products of the adsorption of HCOOH on Si₀.₅Ge₀.₅(100), changing how the surface is ended"], "slab": "The slab was cut from the bulk crystal, with 7 atomic layers and an H-capped back. The lowest 2 layers and their H are held. Here its cell has 28 Si, 28 Ge, 26 H, 2 O and C in all, on 1.22 nm², which makes 0.82 of the added species per nm². The alloy is one random arrangement, with each layer half Ge and every dimer Si–Ge, whereas Ge gathers at a real face.", "definition": "A binding energy is the energy that takes one electron out of that atom's core shell, with the other electrons relaxed and the nuclei held, as in the main line of an X-ray photoelectron spectrum (XPS). It counts from the clean face's vacuum level, with the substrate's own lines held where they are on the clean face, as spectra are aligned in practice. A measured spectrum counts from the sample's Fermi level, and so lies several eV lower, so it's the distances between the lines here, the substrate's included, that compare with one. A shift is this line less the other, so that a positive one is a higher binding energy. Its initial-state part is the change in the depth of the shell's Kohn–Sham level without a hole, and its final-state part is the rest, which is negative where the hole is better screened. Satellites, multiplets and vibrations are left out.", "method": "Plane-wave PAW DFT in VASP 6.6.1, in r²SCAN, HSE06 and PBEsol, all on that one structure, with a cutoff of 450 eV, real-space projectors, Gaussian smearing of 0.05 eV, a shifted 2×2 mesh, and the Coulomb kernel cut off across the vacuum. The PAW files are Si_GW, Ge_d, H, O and C. Each energy is the difference of two self-consistent total energies, with and without the hole (ΔSCF). The hole is spherical and has no spin, and the rest of the core is frozen. The runs have no spin. The electron leaves the slab. Our own classical correction turns the thin slab, with a hole in every cell, into a thick solid with one hole. It treats the hole as a charge in a layered dielectric (after Komsa and Pasquarello, Phys. Rev. Lett. 110, 095505, 2013), whose permittivity is the slab's own answer to a field in r²SCAN. With a hole the bands' fillings are held, with few or no empty bands, so VASP's warnings of too few bands and of their order are expected. The energy is minimised until a step gains under 3 meV, or for at most 16 steps (twice, if those still gain over 30), in PBEsol from the ground state's orbitals, and then in each other functional from the last one's. That aims at the state which grows out of the ground state, though where the hole pulls an empty level down, electrons can drift into it. Ge's 3d shell is in the valence, so a hole in its 3p shell stands in for one in 3d. HSE06 took one point of that mesh, plus r²SCAN's change from there to the whole mesh. Charges are Bader's, from critic2, and count the hole's own. They're only a rough guide to a shift, since a hole makes its atom's basin swell, and the border between two atoms of one element moves easily. So a species' gain of Bader electrons overstates what the hole draws from the slab, most of all where its atom is bonded to the surface. A bond here is a distance within about 0.4 Å of the sum of two covalent radii.", "scale": "The calculation gives only differences, so each functional is made to match one measured line of each element, which no shift depends on: O 1s at 539.9 eV in H2O gas (as given by Ozaki et al., 2016); C 1s at 290.84 eV in CH4 gas (as given by Wang and Chong, 2025); Si 2p3/2 at 107.1 eV in SiH4 gas (our estimate from the 107.3 eV that Ozaki et al., 2016 give for Si 2p, which we take for the doublet's centre); Ge 3d5/2 at 36.85 eV in GeH4 gas (our estimate from the unresolved doublet's 36.9 eV in Perry and Jolly, 1973, on a later calibration).", "known_errors": "Our lab check was on bare and ended faces of Si, Ge, diamond and SiC, small organic molecules on Si and Ge, and bare III–V faces. r²SCAN missed 31 measured shifts between two lines of one element in one sample by 0.12 eV on average, or 25% of their mean size (HSE06 by 0.12 eV and PBEsol by 0.14 eV), and by 0.6 at most, and had the right sign in 24 of the 25 of 0.2 eV or more. It missed 6 distances between lines of unlike elements by 0.17 eV on average, or 0.06% (HSE06 by 0.16 eV and PBEsol by 0.24 eV), and by 0.3 at most. In a change of those from one species or surface to another it missed by 0.23 eV, or 25% of the changes' mean size. That met our own marks. On the molecules by which we chose the PAW files, r²SCAN's shifts differed on average from those of all-electron PySCF, whose whole core relaxes, by 0.03 eV for O (2%; 8 molecules; 0.05 eV in the final-state part alone), 0.05 eV for C (1%; 10 molecules; 0.03 eV in the final-state part alone), 0.18 eV for Si (7%; 6 molecules; 0.11 eV in the final-state part alone) and 0.04 eV for Ge (1%; 5 molecules; 0.10 eV in the final-state part alone). In tests on a few insulators and semiconductors, a line moved by 0.03 eV on average and 0.16 at most with the holes twice as far apart, at the same coverage (21 holes, in PBEsol); by 0.03 eV on average and 0.10 at most with a thicker slab (9 holes, in PBEsol); by 0.01 eV on average and 0.08 at most with a finer k-mesh (15 holes, in PBEsol); by 0.03 eV on average and 0.13 at most with a cutoff of 600 eV and exact projectors (9 holes, in r²SCAN). Between our thin slabs of one compound, the distance of the substrate's own lines from each other varies by up to about 0.4 eV (0.7 in SrTiO₃). No shift of a surface species from a free molecule was checked against measurements, and such a one also has the error of the face's vacuum level. The lines are for this coverage, and include the field of the species in the other cells. In three PBEsol tests outside metals, a quarter of the coverage moved a line by 0.14 to 0.37 eV, or 14 to 27% of the species' change to the vacuum level. A line also depends on its structure: bonds 0.02 Å shorter moved one molecule's Hf 4f by 0.22 eV.", "substrate": {"about": "Its own lines are of a hole on one atom near the clean slab's middle, which is only 4 Å under its outermost atoms, moved by their initial-state shifts to the mean of that element's atoms there.", "binding_energy_eV": {"Si 2p3/2": {"r²SCAN": 103.95, "HSE06": 104.0, "PBEsol": 104.08}, "Ge 3d5/2": {"r²SCAN": 33.63, "HSE06": 33.68, "PBEsol": 33.69}}, "standard_deviation_of_those_atoms'_levels_in_r²SCAN_eV": {"Si": 0.18, "Ge": 0.12}, "electronic_permittivity_in_the_slab's_middle_in_r²SCAN": 12.1, "change_of_the_vacuum_level_from_the_clean_face's_in_r²SCAN_eV": -0.01}, "lines": [{"line": "O 1s", "atom": "O1", "which_is": "O in CH3O2, bonded to C, and to Si of the surface", "atoms_like_it_with_itself": 1, "bond_lengths_ang": {"C": [1.42], "surface Si": [1.65]}, "height_over_the_clean_face's_outermost_heavy_atom_ang": 1.4, "binding_energy_eV": {"r²SCAN": 536.33, "HSE06": 536.28, "PBEsol": 536.37}, "shifts": [{"from": "free HCOOH's O bonded to C", "eV": {"HSE06": -2.6, "PBEsol": -2.59}, "initial-state_part_in_r²SCAN_eV": 0.21, "final-state_part_in_r²SCAN_eV": -2.76}], "in_r²SCAN": {"bader_charge_without_and_with_the_hole_e": [-1.4, -0.81], "species'_gain_of_bader_electrons_with_the_hole": 0.22, "correction_for_the_hole's_images_already_included_eV": 2.57}}, {"line": "C 1s", "atom": "C2", "which_is": "C in CH3O2, bonded to 2 H and 2 O", "atoms_like_it_with_itself": 1, "bond_lengths_ang": {"H": [1.09, 1.1], "O": [1.4, 1.42]}, "height_over_the_clean_face's_outermost_heavy_atom_ang": 2.3, "binding_energy_eV": {"r²SCAN": 292.51, "HSE06": 292.55, "PBEsol": 292.37}, "shifts": [{"from": "free HCOOH's C bonded to H and 2 O", "eV": {"r²SCAN": -3.22, "HSE06": -3.37, "PBEsol": -3.22}, "initial-state_part_in_r²SCAN_eV": -0.81, "final-state_part_in_r²SCAN_eV": -2.41}], "in_r²SCAN": {"bader_charge_without_and_with_the_hole_e": [1.05, -0.05], "species'_gain_of_bader_electrons_with_the_hole": 0.19, "correction_for_the_hole's_images_already_included_eV": 2.76}}, {"line": "O 1s", "atom": "O3", "which_is": "O in CH3O2, bonded to H and C", "atoms_like_it_with_itself": 1, "bond_lengths_ang": {"H": [0.96], "C": [1.4]}, "height_over_the_clean_face's_outermost_heavy_atom_ang": 2.0, "binding_energy_eV": {"r²SCAN": 537.45, "HSE06": 537.42, "PBEsol": 537.41}, "shifts": [{"from": "free HCOOH's O bonded to H and C", "eV": {"r²SCAN": -3.3, "HSE06": -3.32, "PBEsol": -3.36}, "initial-state_part_in_r²SCAN_eV": -1.2, "final-state_part_in_r²SCAN_eV": -2.1}], "in_r²SCAN": {"bader_charge_without_and_with_the_hole_e": [-1.16, -0.74], "species'_gain_of_bader_electrons_with_the_hole": 0.18, "correction_for_the_hole's_images_already_included_eV": 2.69}}, {"line": "Si 2p3/2", "atom": "Si4", "which_is": "surface Si bonded to Si and 2 Ge, and to O of the species", "atoms_like_it_with_itself": 1, "bond_lengths_ang": {"Si": [2.35], "Ge": [2.4, 2.47], "species O": [1.65]}, "height_over_the_clean_face's_outermost_heavy_atom_ang": -0.1, "binding_energy_eV": {"r²SCAN": 104.78, "HSE06": 104.84, "PBEsol": 104.82}, "shifts": [{"from": "the substrate's own line", "eV": {"r²SCAN": 0.83, "HSE06": 0.84, "PBEsol": 0.74}, "initial-state_part_in_r²SCAN_eV": 0.48, "final-state_part_in_r²SCAN_eV": 0.35}], "in_r²SCAN": {"bader_charge_without_and_with_the_hole_e": [1.06, 0.2], "correction_for_the_hole's_images_already_included_eV": 2.3}}], "agreement_of_the_functionals": {"shifts_whose_sign_they_agree_on": 4, "shifts_whose_sign_they_disagree_on": 0, "their_mean_span": "0.09 eV, or 4% of the shifts' mean size"}, "clean_face's_top_atoms'_binding_energies_in_r²SCAN_eV": ["Si bonded to H and 3 Ge, 0.0 Å deep: 104.17", "Si bonded to H, Si and 2 Ge, 0.1 Å deep: 104.14", "Si bonded to H, 2 Si and Ge, 0.1 Å deep: 104.13", "Si bonded to Si and 3 Ge, 1.3 Å deep: 103.95"], "structure": {"about": "In Å, with z along the outward normal. The atoms with lines are numbered, and the rest of the species and the slab's nearest atoms follow.", "cell_ang": [[11.067, 0.0, 0.0], [0.0, 11.067, 0.0], [0.0, 0.0, 23.0]], "atoms": ["O1 0.00 0.00 0.00", "C2 -0.96 -0.57 0.88", "O3 -2.27 -0.26 0.52", "Si4 0.38 -0.58 -1.50", "H -0.81 -1.66 0.93", "H -2.59 -0.93 -0.09", "H -0.78 -0.12 1.85", "H -2.84 -3.18 -0.05", "Si 1.33 1.15 -2.78", "Ge -1.44 -1.61 -2.68", "Ge 2.09 -2.36 -1.44", "Ge -2.41 -3.53 -1.49", "H -3.00 2.84 -0.03", "H 2.50 -2.71 0.00", "H 5.20 -0.05 -0.07", "Si 2.61 -0.16 -4.25"]}, "run_times": ["the ground state of a slab in VASP, in PBEsol and then r²SCAN, with its answer to a field (85 atoms): 779 s on 16 vCPUs (AMD EPYC).", "the ground state of a slab in VASP, in PBEsol and then r²SCAN and then HSE06 (85 atoms): 1,459 s on 16 vCPUs (AMD EPYC).", "a core hole of a slab in VASP, in PBEsol and then r²SCAN, 4 runs (85 atoms): 465 to 829 s each on 16 vCPUs (AMD EPYC).", "a core hole of a slab in VASP, in PBEsol and then r²SCAN and then HSE06, 4 runs (85 atoms): 1,290 to 1,887 s each on 16 vCPUs (AMD EPYC)."]}